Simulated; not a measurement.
{"step": "AlClF* → AlF* + Cl*", "face": "RuAl(100)", "about": "Part of a network of reactions for the thermal atomic layer deposition of RuAl on itself. The slab was cut from the crystal at rev-vdW-DF2's lattice (a = 2.993 Å), and is 8.8 Å thick, with its lowest 57% of atoms held and Al outermost. In rev-vdW-DF2 it had the lowest surface energy of 8 endings of 5 low-index faces that aren't polar, each in its smallest cell, at chemical potentials midway between those of the film's equilibria with its two neighbouring solids. In rev-vdW-DF2's tests of this slab with Cl, CO and an adatom, a finer k-mesh than the energies' moved an energy of adsorption by up to 0.02 eV (0.9%), a wider cell (where the site was the same) by 0.02 eV (0.9%), and more held layers by 0.02 eV (1.2%), where the percentages are of those energies' mean size.", "method": "Plane-wave PAW DFT in our DFT code. rev-vdW-DF2 made the structures and vibrations, from starts that learned potentials proposed, and r²SCAN+rVV10, optB88-vdW and RPBE are single points on those structures. optB88-vdW is close kin to rev-vdW-DF2, so their agreement shows little, and RPBE has no dispersion, so it binds large fragments too weakly. A star marks what is adsorbed. Each fragment is alone in its cell on a clean face, where a film that grows is crowded and rough. Energies are electronic, with no zero-point energy unless they say so. The slab is Al48Ru36, with its lowest 48 atoms held, in a cell of 1.07 nm² by 25 Å, with a dipole correction. Its k-mesh is 2×2 shifted for structures and 3×3 for energies, which are extrapolated from a Gaussian smearing of 0.2 eV. Each energy had a search for lower electronic states. rev-vdW-DF2's also tested for a magnet, and the other methods have spin only where it found one. Wavenumbers are with the slab held still, so by the reduced mass the stretch of a bond to one of its atoms is too low, by up to about half where that atom is much the lighter. Reactants and products are each at their lowest found, and apart, from runs that aren't among those timed here. Atoms count as bonded within 1.22 times the sum of their covalent radii plus 0.1 Å, and hollows of different stacking aren't told apart.", "search": "The learned potential PET-MAD began 18 scans and 40 guesses with the bonds half made, and refined the lowest, which it also tried at 24 other places. Another learned potential climbed from 32 copies of the lowest tops. DFT tried 2 of the lowest paths, and a lower one may exist. Moves between sites and conformers are taken to be faster than the step. One calculator jumped between all these structures, which is the likely cause of any warning on its trajectory's energy.", "known_errors": ["Against 15 barriers of small molecules on Ru, Rh, Ir and NiAl, derived from measurements (three are those of functionals that match molecular beams, one of them RPBE), the mean absolute error was 0.41 eV (46% of the mean size) in rev-vdW-DF2, 0.50 (55%) in r²SCAN+rVV10, 0.35 (39%) in optB88-vdW and 0.16 (18%) in RPBE. On average rev-vdW-DF2 put the 7 from the gas 0.56 eV (77%) too low, the 5 splittings on the surface 0.29 eV (31%) too low and the 3 recombinations 0.28 eV (22%) too high. In rev-vdW-DF2, 29 differences between them of over 0.2 eV (0.87 on average) were 58% off, and 86% had the right sign. So rev-vdW-DF2 missed our pass mark (0.2 eV and 25%, with differences under 50% off and 85% right in sign). RPBE met it. Trends between faces are barely tested. No measured case had a halogen, a precursor or a large ligand, or was on Mo or a silicide.", "In all 26 whole reactions that were checked against tabulated enthalpies (of metal halides, carbonyls and RuO₄), all four methods put the way from the gaseous precursor to the film too far uphill, by a mean 1.6 to 1.9 eV a molecule (47% to 57% of the mean size). Their spread doesn't show this error, and how it's shared among the steps is unknown.", "A random 162 steps were searched again on PET-MAD alone, about three times as hard and from another seed. In rev-vdW-DF2 its top was over 0.1 eV lower (about 14% of a typical barrier) in 24, and that much higher in 11. Only 10 of the lower ones were converged saddles that lead to the products, and those were at most 0.5 eV lower.", "As a test of the program alone, VASP made r²SCAN+rVV10 single points on the same structures for 1099 steps of smaller fragments without spin. Its barriers differed from our DFT code's by a mean 0.004 eV (0.6% of their mean size), and by at most 0.03."], "outcome": "The top is a saddle that was converged on DFT's forces, with a negative curvature along its mode. DFT relaxations from its two sides gave the structures before and after it. Those could stop at 0.05 eV/Å, so either may be a shelf and no true minimum.", "top_above_the_reactants_eV": {"rev-vdW-DF2": 0.39, "r²SCAN+rVV10": 0.56, "optB88-vdW": 0.34, "RPBE": 0.36, "range": "0.22 eV, 53% of their mean size (0.22 eV without RPBE)"}, "reaction_energy_eV": {"rev-vdW-DF2": 0.24, "r²SCAN+rVV10": 0.36, "optB88-vdW": 0.23, "RPBE": 0.12, "range": "0.24 eV, 101% of their mean size (0.13 eV without RPBE)", "signs": "agree"}, "rates": {"about": "By transition-state theory, at kT/h over the highest in free energy of the top and the two sides, with no tunnelling, diffusion or count of equivalent paths. Where two fragments meet, a constant is per site, and is to be multiplied by both coverages. The adsorbate's atoms vibrate harmonically on a rigid slab, with imaginary modes and those under 50 cm⁻¹ raised to that, which understates the entropy of what is loosely bound.", "°C": [200, 300, 400], "forward": {"rev-vdW-DF2_zero_point_change_to_the_top_eV": -0.02, "rev-vdW-DF2_prefactor_over_the_top_at_300_°C_per_s": "7.4e+12", "log10_rate_constant_per_s": {"rev-vdW-DF2": [8.9, 9.6, 10.1], "r²SCAN+rVV10": [7.0, 8.1, 8.8], "optB88-vdW": [9.4, 10.0, 10.4], "RPBE": [9.1, 9.8, 10.3], "range": [2.4, 1.9, 1.6], "range_without_RPBE": [2.4, 1.9, 1.6]}}, "backward": {"rev-vdW-DF2_zero_point_change_to_the_top_eV": 0.0, "rev-vdW-DF2_prefactor_over_the_top_at_300_°C_per_s": "2.1e+12", "log10_rate_constant_per_s": {"rev-vdW-DF2": [10.8, 11.1, 11.3], "r²SCAN+rVV10": [10.2, 10.6, 10.9], "optB88-vdW": [11.1, 11.3, 11.5], "RPBE": [9.7, 10.2, 10.5], "range": [1.4, 1.1, 1.0], "range_without_RPBE": [0.9, 0.7, 0.6]}}}, "in_rev-vdW-DF2": {"apart": {"AlClF*": "Al to 2 Al; Cl to 1 Al; F to 1 Al", "AlF*": "Al to 4 Al; F to 1 Al", "Cl*": "Cl to 1 Al"}, "along_the_path": {"before": {"eV_against_the_top_on_the_structures_mesh": -0.25, "parting_Al1–Cl2_Å": 2.4, "bonded": "Al to 2 Al; Cl to 1 Al; F to 1 Al"}, "top": {"eV_against_the_top_on_the_structures_mesh": 0.0, "parting_Al1–Cl2_Å": 3.77, "bonded": "Al to 2 Al; Cl to 1 Al; F to 1 Al"}, "after": {"eV_against_the_top_on_the_structures_mesh": -0.05, "parting_Al1–Cl2_Å": 4.67, "bonded": "Al to 4 Al; Cl to 1 Al; F to 1 Al"}}, "at_the_top": {"bonds_to_the_slab_Å": {"Al1–Al(s)": [2.71, 3.03], "Cl2–Al(s)": [2.22], "F3–Al(s)": [1.88]}, "own_bonds_Å": {"Al1–F3": 1.86}, "bader_charge_e": -1.3, "bader_charges_e": {"Al1": 0.57, "Cl2": -0.87, "F3": -1.0}, "work_function_eV": {"clean": 3.36, "with_it": 4.14}, "largest_move_of_a_slab_atom_Å": 0.22, "wavenumbers_cm-1": "58i 58 66 116 134 161 264 307 419", "structure_Å": "Al1 0.00 0.00 2.39; Cl2 2.88 2.45 2.44; F3 -1.16 1.40 1.99; Al(s) -1.23 1.58 0.12; Al(s) 1.31 -0.11 0.02; Al(s) 2.91 2.39 0.22"}}, "run_times": ["a search for a fragment's poses with the learned potential PET-MAD (87 atoms): 327 s on 16 vCPUs (AMD EPYC).", "a search for a step's saddles with the learned potential PET-MAD (87 atoms): 546 s on 16 vCPUs (AMD EPYC).", "rev-vdW-DF2 search for a saddle and its ends in our DFT code, with the learned potential PET-MAD choosing the steps, 2 runs (87 atoms): 232 to 351 s each on 16 vCPUs (AMD EPYC).", "rev-vdW-DF2 relaxation of a slab in our DFT code (84 atoms): 28 s on 16 vCPUs (AMD EPYC).", "rev-vdW-DF2 single point on a slab in our DFT code, with a search for lower electronic states, 3 runs (84 to 87 atoms): 19 to 226 s each on 16 vCPUs (AMD EPYC).", "r²SCAN+rVV10 single point on a slab in our DFT code, with a search for lower electronic states, 2 runs (84 to 87 atoms): 89 to 500 s each on 16 vCPUs (AMD EPYC, Intel Xeon).", "optB88-vdW single point on a slab in our DFT code, with a search for lower electronic states, 2 runs (84 to 87 atoms): 36 to 42 s each on 16 vCPUs (AMD EPYC).", "RPBE single point on a slab in our DFT code, with a search for lower electronic states, 2 runs (84 to 87 atoms): 21 to 25 s each on 16 vCPUs (AMD EPYC).", "searches for saddles and their ends with a learned potential, and not DFT (87 atoms): 21 s on one shared H100.", "rev-vdW-DF2 force constants of an adsorbate by finite differences in our DFT code (87 atoms): 283 s on 16 vCPUs (Intel Xeon)."]}